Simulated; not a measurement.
{"formula": "LaV3O9", "space_group": "C222_1", "property": "Seebeck coefficient against doping and temperature", "of": {"carriers": "electrons"}, "method": {"name": "Boltzmann equation at a constant relaxation time, on r²SCAN's bands with spin–orbit coupling", "program": "The DFT code and BoltzTraP2 26.3.1", "known_error": "In our only tests with gaps over 1 eV in r²SCAN, on three oxides and TiCoSb, whose gaps reach 2.2 eV, it fell short of all 14 measured coefficients, typically by a third."}, "notes": ["BoltzTraP2 interpolated the bands from 52 k-points that symmetry leaves distinct, and misses further points near the edges by about 2 meV.", "Each mass is that of one parabolic band with as many electrons and the same conductivity or Seebeck coefficient.", "The values without an axis are for grains of all orientations side by side.", "While one sign of carrier conducts, the coefficient depends on how the relaxation time changes with energy, and not on its length. The second set of values has scattering in proportion to the density of states, which in doped crystals missed measurements by more, nearly always falling short, and sometimes had the wrong sign.", "Doping only moves the Fermi level in the static crystal's bands, which is crude at 10²¹ per cm³. Phonon drag and polarons are left out, and whether the crystal can be so doped or so heated isn't calculated.", "The remaining notes are on the crystal's structure and ground state.", "In our tests on thirteen oxides of pentavalent V, the gap in r²SCAN was from 13% narrower than the measured one to 30% wider, and more often wider."], "caution": "Some of these results are doubtful; see the notes after them.", "values": {"net_doping_per_cm3": [1e+18, 1e+19, 1e+20, 1e+21], "seebeck_coefficient_microvolt_per_K": {"300 K": [-666, -468, -273, -98], "600 K": [-759, -561, -363, -171], "900 K": [-806, -607, -409, -213]}, "seebeck_coefficient_with_scattering_by_density_of_states_microvolt_per_K": {"300 K": [-584, -386, -193, -22], "600 K": [-695, -497, -299, -108], "900 K": [-754, -556, -358, -163]}, "seebeck_coefficient_by_axis_microvolt_per_K": {"a": {"300 K": [-673, -475, -279, -97], "600 K": [-754, -555, -357, -161], "900 K": [-795, -597, -399, -201]}, "b": {"300 K": [-647, -449, -254, -80], "600 K": [-741, -542, -345, -152], "900 K": [-788, -590, -392, -195]}, "c": {"300 K": [-681, -483, -290, -124], "600 K": [-789, -591, -394, -204], "900 K": [-835, -636, -438, -243]}}, "conductivity_over_relaxation_time_1e18_per_ohm_m_s": {"300 K": [0.0054, 0.053, 0.5, 3.3], "600 K": [0.0022, 0.022, 0.21, 1.7], "900 K": [0.0013, 0.013, 0.13, 1.1]}, "conductivity_over_relaxation_time_by_axis_1e18_per_ohm_m_s": {"a": {"300 K": [0.0067, 0.067, 0.64, 4.3], "600 K": [0.0027, 0.027, 0.27, 2.2], "900 K": [0.0016, 0.016, 0.16, 1.4]}, "b": {"300 K": [0.0057, 0.057, 0.52, 3.0], "600 K": [0.002, 0.02, 0.19, 1.5], "900 K": [0.0011, 0.011, 0.11, 0.92]}, "c": {"300 K": [0.0036, 0.036, 0.35, 2.4], "600 K": [0.0018, 0.018, 0.18, 1.5], "900 K": [0.0012, 0.012, 0.12, 1.1]}}, "fermi_level_above_the_conduction_band_bottom_eV": {"300 K": [-0.14, -0.08, -0.02, 0.05], "600 K": [-0.36, -0.25, -0.13, 0.0], "900 K": [-0.61, -0.43, -0.25, -0.06]}, "conductivity_mass_in_electron_masses": {"300 K": [5.3, 5.3, 5.6, 8.7], "600 K": [13, 13, 13, 16], "900 K": [22, 22, 22, 25]}, "seebeck_mass_in_electron_masses": {"300 K": [3.8, 3.8, 3.8, 3.5], "600 K": [3.9, 3.9, 3.9, 3.7], "900 K": [3.7, 3.7, 3.7, 3.6]}, "highest_power_factor_over_relaxation_time_1e10_W_per_m_K2_s": {"300 K": 4.7, "600 K": 5.2, "900 K": 5.2}, "doping_at_that_power_factor_per_cm3": {"300 K": 3e+20, "600 K": 7e+20, "900 K": 1e+21}, "seebeck_coefficient_at_that_power_factor_microvolt_per_K": {"300 K": -182, "600 K": -196, "900 K": -213}, "gap_of_these_bands_eV": 2.96}, "structure": {"cell": {"a": 9.054, "b": 11.967, "c": 7.758}, "sites": [["La", "4a", 0.1125, 0, 0], ["V", "4a", 0.7482, 0, 0], ["V", "8c", 0.02, 0.3226, 0.4645], ["O", "4b", 0, 0.3672, 0.25], ["O", "8c", 0.0053, 0.186, 0.4776], ["O", "8c", 0.1349, 0.3883, 0.9361], ["O", "8c", 0.1414, 0.0221, 0.6696], ["O", "8c", 0.1799, 0.3704, 0.537]], "relaxed_in": "r²SCAN", "starting_structure": "a calculated one from the Alexandria database"}, "ground_state": {"method": "r²SCAN", "program": "dft", "energy_above_hull_meV_per_atom": 34, "magnetic_order": "none"}, "notes_on_the_results": {"notes": ["The electrons are so heavy that they may hop rather than move in bands, which the calculation assumes.", "The bands have a gap of 2.96 eV, against a gap of 2.97 eV without spin–orbit coupling. r²SCAN puts empty f bands too low and filled ones too high, so these results would be unreliable if the narrow f bands of La lay near a band edge, which this calculation doesn't tell.", "Within 0.3 eV of their bottom, the conduction bands have minima at a point near k = (0.47, 0, 0) (2 valleys, in one spin–orbit branch), at a point near k = (0.47, 0, 0) (2 valleys, in one spin–orbit branch, 0.03 eV higher), at a point near k = (0.63, 0, 0.5) (2 valleys, 0.11 eV higher), at Γ (one valley, in one spin–orbit branch, 0.12 eV higher) and further off at other points. Here k is in the reciprocal axes of the conventional cell. Valleys with a barrier of under 15 meV between them count as one. Where the coupling parts the spins, a valley that is named for a point may lie beside it.", "The highest power factor is sought among the dopings of 10¹⁷ to 10²¹ per cm³ that give the coefficient the carriers' own sign, and leave the Fermi level within 0.5 eV of the gap. At 900 K it is still rising at one of those limits.", "The remaining notes are on the crystal's structure and ground state.", "Another structure of this formula, one from the Materials Project in space group P2_1/m, lies 19 meV per atom below the crystal."]}, "run_times": {"this_property": ["r²SCAN+SOC single point with band energies, 2 runs (26 atoms, 3×3×3 k-mesh): 36 s (bands at 24 k-points) and 96 s (bands at 68 k-points) on 16 vCPUs (AMD EPYC).", "BoltzTraP2, band interpolation and Boltzmann transport (26 atoms, 50 bands, 52 irreducible k-points): 7 s on 4 vCPUs (Intel Xeon).", "BoltzTraP2, band interpolation and search for valleys (26 atoms, 50 bands, 52 irreducible k-points): 2 s on 4 vCPUs (Intel Xeon).", "Together these used 36 vCPU-minutes."]}}